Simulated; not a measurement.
{"material": "amorphous SiO₂/largely crystalline HfO₂ with an oxide layer of 50% Ca and 50% Y", "family": "dipole layers between amorphous silica and largely crystalline hafnia", "design": {"dopant": "Ca", "codopant": "Y", "share": 50}, "added_cations_1e14_per_cm2": {"Ca": 3.63, "Y": 3.63}, "method": "Learned potentials made this structure. NEP89 quenched the two films, and PET-MAD relaxed them, and then, with every mass set to 25 u, melted the middle of the stack at 5000 K, held it at 3200 K for 4.5 ps, cooled it to 1400 K in 9 ps and then to 100 K, and relaxed it. r²SCAN at 500 eV (PAW, Γ point, dipole correction) then relaxed it for up to 12 steps, towards 0.12 eV/Å. Atoms tagged 0 stayed where the potentials put them, and those tagged 2 moved as one body. The undoped stacks' and crystalline oxides' values were calculated beforehand in the DFT code, with the same PAW files. A threshold shift is the vacuum step of a blank, which is the same stack with a layer of HfO₂, less this stack's.", "check_against_measurements": "This method missed its check: for six elements, differences between mean shifts were 0.32 V off, where 0.25 was allowed and predicting no change gives 0.44. That supports a large change's direction, and not its size. The other quantities are unchecked. No measured shift was compared for Ca. Measured with Y alone, in other stacks: −0.14 V for 0.1 nm of its oxide, and −0.22 V for 0.7 nm (Zheng et al., IEEE Transactions on Electron Devices, 2022).", "limits": "There is no silicon channel, gate metal or fixed charge, and the layer was put at the interface by hand. The potentials have no explicit long-range electrostatics. PET-MAD's energies favour large dipoles more than r²SCAN's do, so it probably exaggerates differences between layers. The slab's free faces can set its gap. The melt's height is fixed by an assumed volume for each oxide, which the added thickness mostly repeats.", "note": "This is one small glass. Its step scatters from glass to glass by 0.6 to 1.2 V, depending on the layer, so only the mean of many is a prediction. A state's shares are as the DFT code divides it among the atoms, and another division would give other shares.", "zero_of_the_shifts": "The blank only adds HfO₂ to HfO₂, which should shift nothing, yet its vacuum step lies 0.26 ± 0.05 V from that of the stack with no layer, for an unknown cause. So the zero of these shifts is unsure by about that much, and those from the blank were mostly more negative than the measured ones.", "threshold_shift_of_all_cells_V": {"mean": -0.735, "standard_error": 0.08, "cells": 128, "mean_from_the_stack_with_no_layer": -0.47}, "r2SCAN": {"vacuum_step_hafnia_less_silica_eV": -0.404, "slab_gap_eV": 4.345, "highest_filled_state_shares": {"O": 0.96, "Si": 0.0, "Hf": 0.04, "Y": 0.0, "Ca": 0.0}, "lowest_empty_state_shares": {"O": 0.65, "Si": 0.21, "Hf": 0.03, "Y": 0.06, "Ca": 0.06}, "threshold_shift_V": -1.236, "largest_force_left_eV_per_angstrom": 0.104, "dopants": {"Ca": {"effective_coordination_number": 4.65, "oxygen_bond_angstrom": 2.303, "share_of_its_oxygens_on_Si": 0.75, "share_of_its_oxygens_on_Hf": 0.25}, "Y": {"effective_coordination_number": 5.73, "oxygen_bond_angstrom": 2.272, "share_of_its_oxygens_on_Si": 0.32, "share_of_its_oxygens_on_Hf": 0.77}}, "Si_O_Si_bridges": 41, "oxygens_on_one_Si": 13, "O_O_bonds": 0}, "HSE06_on_that_structure": {"vacuum_step_hafnia_less_silica_eV": -0.48, "slab_gap_eV": 5.397}, "structure_from_the_learned_potentials": {"cell_angstrom": [10.5, 10.5, 29.0], "elements": "O O Si O Si O Si O O O O Si O Si O O Si O O O O O O Si O O O O Si O O O Si Si Si O O Si O O Si O Si O O Si Si O O Si O Si Si O Si Si O O O O O O O O O O O Si O O Si Si O O Hf Hf O O O Hf Hf O O O O Hf Hf O Hf O Hf Hf O O O O O O O Hf Hf O O O O O O O O O Hf Hf O O O Hf Hf O O Hf O Hf O O O O Hf O Hf Hf O Hf Hf O O O O O Hf O Hf O O O Y Y O O Y Ca O O Ca O O O O Y Ca Ca O O", "tags": "000011001110110101010000001100001000010110110011101011110100011001001010111221221112122122212111212211112111122112121222212221112221122212121221111111111111111111", "positions_angstrom": [[2.664, 7.051, 7.659], [5.564, 3.476, 8.131], [6.219, 0.589, 7.161], [2.446, 10.055, 9.071], [5.131, 3.994, 12.045], [6.009, 0.578, 10.658], [6.163, 3.412, 6.63], [1.375, 8.033, 5.627], [5.794, 8.145, 11.945], [6.671, 6.458, 10.146], [0.45, 7.389, 12.196], [8.824, 4.387, 7.448], [4.988, 5.624, 12.018], [7.272, 0.637, 14.64], [7.292, 1.156, 8.273], [0.212, 5.164, 10.916], [5.41, 6.345, 6.137], [4.13, 7.095, 10.016], [6.736, 7.254, 5.828], [0.594, 9.606, 10.77], [0.376, 8.959, 7.878], [8.032, 5.595, 8.128], [9.531, 3.603, 8.689], [0.558, 3.048, 8.711], [3.46, 4.846, 8.709], [6.916, 9.828, 6.426], [6.003, 1.006, 15.531], [7.302, 9.542, 14.34], [0.179, 8.973, 6.28], [4.008, 6.889, 5.443], [3.392, 2.081, 8.731], [5.607, 4.732, 5.813], [0.238, 3.675, 11.56], [7.649, 8.38, 6.618], [3.836, 6.4, 8.586], [9.908, 4.815, 6.308], [5.872, 1.86, 6.164], [0.492, 9.044, 12.332], [5.21, 6.528, 7.735], [1.238, 7.432, 9.727], [7.911, 2.932, 12.9], [7.77, 8.082, 8.229], [5.396, 6.891, 11.057], [9.164, 7.094, 10.178], [9.162, 8.438, 5.981], [3.307, 0.58, 8.108], [7.906, 6.796, 9.191], [8.09, 3.49, 14.4], [6.724, 3.651, 12.068], [0.934, 4.253, 6.202], [9.267, 3.138, 12.0], [4.21, 3.451, 8.995], [7.304, 0.789, 9.833], [3.456, 8.882, 15.091], [1.162, 9.041, 9.321], [2.309, 9.969, 14.675], [0.987, 2.714, 5.581], [4.477, 3.4, 10.628], [1.383, 4.032, 7.732], [1.86, 5.415, 5.569], [4.829, 0.07, 7.857], [0.932, 2.835, 10.294], [8.669, 0.355, 10.42], [2.594, 0.757, 6.654], [7.766, 3.491, 6.649], [7.47, 1.351, 13.153], [0.278, 0.039, 5.773], [2.464, 6.873, 6.039], [1.075, 10.004, 15.772], [0.528, 1.597, 7.962], [0.155, 6.748, 10.733], [1.073, 1.298, 6.432], [7.814, 4.594, 17.108], [9.182, 7.052, 16.045], [9.188, 5.216, 19.454], [2.597, 8.81, 23.137], [1.126, 8.813, 21.743], [5.01, 0.118, 19.831], [9.097, 8.821, 21.536], [2.599, 1.808, 23.136], [8.815, 8.765, 19.248], [7.655, 8.826, 17.387], [5.045, 3.538, 19.955], [1.451, 0.061, 23.557], [2.579, 3.963, 16.22], [2.598, 5.306, 23.134], [0.015, 3.559, 22.021], [10.319, 3.443, 19.893], [7.852, 5.311, 23.121], [3.896, 7.058, 23.506], [5.261, 7.06, 22.031], [1.123, 10.486, 18.122], [3.895, 0.059, 23.512], [8.653, 0.926, 15.485], [10.241, 1.847, 17.751], [10.319, 0.082, 19.783], [9.098, 1.81, 21.539], [4.799, 8.932, 17.766], [1.13, 5.308, 21.738], [5.259, 0.06, 22.033], [3.876, 5.306, 19.432], [7.8, 3.665, 19.707], [2.582, 3.621, 19.244], [10.187, 8.924, 17.746], [3.843, 8.814, 21.551], [4.673, 7.134, 19.959], [10.299, 7.098, 19.812], [5.0, 2.089, 17.847], [0.054, 3.623, 15.853], [6.373, 8.811, 21.737], [5.262, 3.559, 22.03], [1.258, 3.386, 17.674], [0.084, 5.178, 17.977], [6.375, 1.808, 21.744], [2.483, 0.135, 19.651], [0.016, 7.06, 22.019], [3.765, 8.975, 19.45], [9.148, 7.063, 23.489], [6.705, 0.058, 23.555], [7.85, 8.811, 23.122], [9.101, 5.312, 21.536], [7.436, 6.756, 16.909], [1.451, 3.56, 23.557], [9.146, 0.063, 23.499], [3.847, 1.807, 21.55], [5.214, 5.26, 17.918], [0.789, 7.07, 17.653], [9.695, 9.414, 13.184], [7.853, 1.809, 23.126], [0.013, 0.063, 22.024], [3.895, 3.556, 23.506], [3.642, 1.838, 19.363], [8.966, 1.79, 19.416], [6.375, 5.311, 21.736], [6.706, 3.564, 23.552], [1.454, 7.057, 23.552], [2.174, 8.675, 18.097], [9.146, 3.562, 23.492], [8.776, 2.903, 16.185], [3.847, 5.306, 21.55], [6.345, 3.61, 18.328], [1.129, 1.811, 21.741], [6.707, 7.062, 23.55], [2.559, 6.264, 18.342], [1.372, 4.838, 14.743], [6.281, 0.082, 17.804], [1.632, 6.731, 15.875], [2.922, 0.935, 14.356], [3.816, 7.304, 16.655], [4.09, 2.316, 15.606], [2.346, 1.587, 17.628], [7.912, 6.792, 18.942], [5.402, 8.4, 14.093], [7.643, 2.045, 17.754], [5.831, 6.996, 15.753], [4.316, 3.314, 13.25], [1.81, 9.529, 13.133], [9.41, 9.194, 15.492], [7.675, 9.642, 12.019], [2.851, 1.907, 12.323], [1.259, 3.593, 12.8], [7.817, 0.022, 19.442]]}, "structure_after_r2SCAN": {"cell_angstrom": [10.5, 10.5, 29.0], "elements": "O O Si O Si O Si O O O O Si O Si O O Si O O O O O O Si O O O O Si O O O Si Si Si O O Si O O Si O Si O O Si Si O O Si O Si Si O Si Si O O O O O O O O O O O Si O O Si Si O O Hf Hf O O O Hf Hf O O O O Hf Hf O Hf O Hf Hf O O O O O O O Hf Hf O O O O O O O O O Hf Hf O O O Hf Hf O O Hf O Hf O O O O Hf O Hf Hf O Hf Hf O O O O O Hf O Hf O O O Y Y O O Y Ca O O Ca O O O O Y Ca Ca O O", "tags": "000011001110110101010000001100001000010110110011101011110100011001001010111221221112122122212111212211112111122112121222212221112221122212121221111111111111111111", "positions_angstrom": [[2.664, 7.051, 7.659], [5.564, 3.476, 8.131], [6.219, 0.589, 7.161], [2.446, 10.055, 9.071], [5.199, 4.117, 11.963], [6.017, 0.584, 10.633], [6.163, 3.412, 6.63], [1.375, 8.033, 5.627], [5.82, 8.265, 11.856], [6.684, 6.488, 10.14], [0.49, 7.452, 12.162], [8.824, 4.387, 7.448], [4.966, 5.726, 11.959], [7.282, 0.92, 14.434], [7.292, 1.156, 8.273], [0.32, 5.234, 10.784], [5.41, 6.345, 6.137], [4.14, 7.158, 9.975], [6.736, 7.254, 5.828], [0.489, 9.628, 10.674], [0.376, 8.959, 7.878], [8.032, 5.595, 8.128], [9.531, 3.603, 8.689], [0.558, 3.048, 8.711], [3.46, 4.846, 8.709], [6.916, 9.828, 6.426], [5.971, 1.234, 15.282], [7.343, 9.824, 14.145], [0.179, 8.973, 6.28], [4.008, 6.889, 5.443], [3.392, 2.081, 8.731], [5.607, 4.732, 5.813], [0.33, 3.786, 11.498], [7.649, 8.38, 6.618], [3.836, 6.4, 8.586], [9.908, 4.815, 6.308], [5.872, 1.86, 6.164], [0.504, 9.124, 12.247], [5.21, 6.528, 7.735], [1.301, 7.478, 9.71], [7.941, 3.157, 12.72], [7.77, 8.082, 8.229], [5.408, 6.987, 11.019], [9.194, 7.12, 10.15], [9.162, 8.438, 5.981], [3.307, 0.58, 8.108], [7.919, 6.8, 9.19], [8.044, 3.776, 14.195], [6.797, 3.851, 11.811], [0.934, 4.253, 6.202], [9.347, 3.314, 11.913], [4.21, 3.451, 8.995], [7.309, 0.931, 9.85], [3.419, 9.149, 14.922], [1.164, 9.065, 9.295], [2.287, 10.223, 14.492], [0.987, 2.714, 5.581], [4.486, 3.437, 10.609], [1.383, 4.032, 7.732], [1.86, 5.415, 5.569], [4.829, 0.07, 7.857], [0.989, 2.865, 10.273], [8.705, 0.667, 10.458], [2.594, 0.757, 6.654], [7.766, 3.491, 6.649], [7.489, 1.596, 12.948], [0.278, 0.039, 5.773], [2.464, 6.873, 6.039], [1.058, 10.334, 15.565], [0.528, 1.597, 7.962], [0.2, 6.811, 10.692], [1.073, 1.298, 6.432], [7.87, 4.939, 16.872], [9.093, 7.344, 15.733], [9.203, 5.559, 19.16], [2.64, 9.185, 22.836], [1.17, 9.188, 21.442], [5.054, 0.489, 19.526], [9.141, 9.196, 21.235], [2.642, 2.183, 22.835], [8.82, 9.088, 18.976], [7.672, 9.151, 17.118], [5.09, 3.907, 19.658], [1.494, 0.436, 23.257], [2.599, 4.382, 15.964], [2.641, 5.681, 22.833], [0.058, 3.934, 21.72], [10.36, 3.806, 19.585], [7.895, 5.686, 22.82], [3.939, 7.433, 23.206], [5.304, 7.435, 21.73], [1.158, 10.844, 17.841], [3.938, 0.434, 23.211], [8.648, 1.24, 15.28], [10.249, 2.229, 17.462], [10.368, 0.474, 19.495], [9.141, 2.185, 21.238], [4.836, 9.26, 17.474], [1.173, 5.683, 21.437], [5.302, 0.435, 21.733], [3.943, 5.67, 19.157], [7.827, 4.014, 19.438], [2.634, 3.993, 18.949], [10.209, 9.255, 17.506], [3.887, 9.189, 21.25], [4.733, 7.504, 19.659], [10.323, 7.454, 19.526], [5.026, 2.456, 17.56], [0.068, 3.997, 15.589], [6.416, 9.186, 21.437], [5.305, 3.934, 21.73], [1.279, 3.765, 17.414], [0.123, 5.542, 17.706], [6.419, 2.183, 21.443], [2.53, 0.513, 19.351], [0.06, 7.435, 21.719], [3.817, 9.345, 19.158], [9.192, 7.438, 23.188], [6.748, 0.433, 23.255], [7.894, 9.186, 22.822], [9.144, 5.687, 21.235], [7.393, 7.083, 16.639], [1.494, 3.935, 23.257], [9.19, 0.438, 23.198], [3.89, 2.182, 21.249], [5.275, 5.644, 17.624], [0.842, 7.432, 17.467], [9.709, 9.509, 13.069], [7.896, 2.184, 22.826], [0.056, 0.438, 21.723], [3.939, 3.93, 23.206], [3.672, 2.209, 19.074], [8.994, 2.135, 19.138], [6.419, 5.686, 21.436], [6.749, 3.938, 23.251], [1.497, 7.432, 23.251], [2.205, 9.033, 17.864], [9.189, 3.937, 23.191], [8.814, 3.233, 15.958], [3.89, 5.681, 21.25], [6.382, 3.961, 18.05], [1.172, 2.186, 21.441], [6.75, 7.437, 23.25], [2.6, 6.618, 18.107], [1.358, 5.251, 14.514], [6.309, 0.42, 17.533], [1.603, 7.11, 15.653], [2.924, 1.161, 14.15], [3.839, 7.568, 16.411], [4.052, 2.604, 15.411], [2.364, 1.962, 17.333], [7.929, 7.136, 18.678], [5.357, 8.879, 13.927], [7.649, 2.388, 17.494], [5.82, 7.343, 15.442], [4.46, 3.416, 13.183], [1.818, 9.698, 12.966], [9.383, 9.473, 15.332], [7.764, 9.695, 11.905], [2.939, 2.1, 12.168], [1.372, 3.773, 12.706], [7.86, 0.365, 19.156]]}, "run_times": ["melt and quench of 2 cells with the learned potential PET-MAD, 64 runs (162 atoms): 2,284 to 5,014 s each on 4 vCPUs (AMD EPYC, Intel Xeon).", "r²SCAN relaxation, 128 runs (162 atoms): 101 to 951 s each on 16 vCPUs (AMD EPYC, Intel Xeon).", "HSE06 single point, 4 runs (162 atoms): 421 to 576 s each on 16 vCPUs (AMD EPYC)."]}